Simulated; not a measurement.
{"formula": "NiPdAl2", "space_group": "P4/mmm", "property": "orbital make-up of the electronic states", "method": {"name": "r²SCAN, with Löwdin's projections of the states", "program": "our DFT code", "known_error": "In our tests on 61 crystals, our DFT code and VASP agreed within 0.05 eV on a centre and 1 point on a share nine times in ten, but another choice of orbitals often changes a share by 10 to 60% of itself, and typically moves a centre by 0.1 eV, or by 0.3 for an early metal's d and 0.7 for a metal's p."}, "notes": ["Our DFT code projects the states on free atoms' orbitals, made orthogonal by Löwdin's method, and our own script averages over energy, so counts and shares are approximate.", "A shell's centre is the mean energy of the middle 80% of its filled states, over all its element's atoms, and its marks are the means around their 10% and 90% points. Its count includes its share of the bonds, so a formally empty shell has one too.", "Energies are from the Fermi level, and states are counted down to −12 eV, or −17 for Al 3p. A shell may have gaps between its marks, so its centre is a mean and needn't be a level. Weight in a distant band can pull a mark far out, and the centre too.", "Densities of states are of both spins, and are converged to about 5%, except beside narrow peaks and in dips. Those at the Fermi level are averaged over about 0.1 eV, so beside a steep edge they take in its tail.", "The rest of the states lies in shells that aren't named, such as most elements' outer s, or in no orbital, as between the atoms. Most metals' empty p shells aren't projected on, so their neighbours' counts and shares take in part of that weight."], "structure": {"cell": {"a": 2.937, "c": 6.021}, "sites": [["Ni", "1a", 0, 0, 0], ["Pd", "1b", 0, 0, 0.5], ["Al", "2h", 0.5, 0.5, 0.2301]], "relaxed_in": "r²SCAN", "starting_structure": "a calculated one from the Alexandria database"}, "values": {"filled_shells": {"Ni 3d": {"electrons_per_atom": 9.0, "centre_eV": -2.34, "lower_mark_eV": -3.9, "upper_mark_eV": -1.0}, "Pd 4d": {"electrons_per_atom": 9.4, "centre_eV": -4.18, "lower_mark_eV": -6.2, "upper_mark_eV": -2.3}, "Al 3p": {"electrons_per_atom": 2.3, "centre_eV": -4.48, "lower_mark_eV": -8.3, "upper_mark_eV": -1.0}}, "states_at_the_fermi_level_per_eV_per_atom": 0.34, "mean_states_per_eV_per_atom_in_ranges_from_the_fermi_level": {"−1.5 to 0 eV": 0.43, "−0.3 to 0 eV": 0.39, "0 to 0.3 eV": 0.32, "0 to 1.5 eV": 0.24}, "shares_at_the_fermi_level_percent": {"Al 3p": 38, "Ni 3d": 32, "Pd 4d": 15, "the rest": 15}, "states_at_the_fermi_level_per_eV_per_atom_of_its_element": {"Ni 3d": 0.44, "Pd 4d": 0.21, "Al 3p": 0.26}}, "ground_state": {"method": "r²SCAN", "program": "our DFT code", "energy_above_hull_meV_per_atom": 27, "magnetic_order": "none"}, "notes_on_the_results": {"notes": ["Within 1.5 eV of the Fermi level the density of states, per eV and atom and averaged over about 0.1 eV, is highest (0.79) at −0.75 eV. It stays above half of that from −0.97 to −0.18 eV. Within 1.5 eV of the Fermi level it is lowest (0.16) at +1.45 eV."]}, "run_times": {"this_property": ["Our DFT code, r²SCAN single point with density of states (4 atoms, 864 k-points, 5,324-point k-mesh for the density of states): 14 s on 4 vCPUs (AMD EPYC)."]}}